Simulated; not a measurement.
{"formula": "Y2CuAuAl6", "space_group": "P4mm", "property": "phonon-limited electrical resistivity", "method": {"name": "Harmonic phonons and their coupling to the electrons by linear response in PBEsol, with spin–orbit coupling, and then the Boltzmann equation, whose result our own script scales to the converged plasma energy", "program": "dft", "known_error": "In our tests on 16 heavy metals it gave 0.6 to 1.3 times the measured resistivities, and typically 0.85 times."}, "notes": ["Cu and Au are ordered here on sites with like surroundings, over which a real sample may mix them at random. The resistivity is the ordered model's. Scattering by disorder is left out, and can far outweigh the phonons', so the disordered alloy's may be many times higher.", "The mesh of phonons stands for a supercell 12 Å wide. The electrons' smearing of 0.4 eV, with which the phonons were calculated, can hide a weak charge-density wave. For the sums over the Fermi surface, the phonons and their coupling were interpolated onto a much denser mesh.", "The resistivity that is given without an axis is the inverse of the conductivity's mean over directions, the mean free path is a mean too, and the plasma energy a root mean square.", "In our tests on 19 superconductors, which were without spin–orbit coupling, λ in PBEsol missed the value inferred from experiment by a factor of 1.4 on average.", "It's in PBEsol since we don't run r²SCAN's linear response with spin–orbit coupling."], "caution": "Some of these results are doubtful; see the notes after them.", "values": {"resistivity_300K_microohm_cm": 18, "resistivity_by_axis_300K_microohm_cm": {"a": 14, "c": 33}, "resistivity_rise_300K_percent_per_K": 0.37, "resistivity_77K_microohm_cm": 2.8, "resistivity_of_8nm_wire_along_best_of_three_axes_300K_microohm_cm": 40, "current_weighted_mean_free_path_300K_nm": 14, "drude_lifetime_300K_fs": 18, "electronic_thermal_conductivity_by_wiedemann_franz_300K_W_per_m_K": 41, "plasma_energy_eV": 4.0, "plasma_energy_by_axis_eV": {"a": 4.4, "c": 3.0}, "root_mean_square_fermi_speed_1e6_m_per_s": 0.66, "states_of_both_spins_at_fermi_level_per_eV_per_atom": 0.26, "electron_phonon_coupling_lambda": 0.25, "transport_electron_phonon_coupling": 0.25, "phonon_energy_below_which_half_of_the_transport_coupling_lies_meV": 14, "phonon_energy_below_which_half_of_the_resistivity_at_77K_lies_meV": 11}, "structure": {"cell": {"a": 4.148, "c": 10.906}, "sites": [["Y", "1a", 0, 0, 0], ["Y", "1b", 0.5, 0.5, 0.4854], ["Cu", "1a", 0, 0, 0.3635], ["Au", "1b", 0.5, 0.5, 0.8676], ["Al", "1a", 0, 0, 0.578], ["Al", "1b", 0.5, 0.5, 0.092], ["Al", "2c", 0.5, 0, 0.2456], ["Al", "2c", 0.5, 0, 0.732]], "relaxed_in": "r²SCAN", "starting_structure": "a guess, made by putting other elements into another crystal's structure, and relaxing or resizing it with learned potentials"}, "ground_state": {"method": "r²SCAN", "program": "dft", "energy_above_hull_meV_per_atom": 1, "magnetic_order": "none"}, "notes_on_the_results": {"notes": ["The values aren't for the structure given, but for the one to which it relaxes again in PBEsol without spin–orbit coupling, where its volume is 1.4% smaller.", "In μΩ cm, the resistivity is 1207 times the transport coupling, λ_tr, over the square of the plasma energy in eV, times 0.94 for how fully 300 K excites the phonons, and times 0.98 for the rest: the current favours the states that scatter least, and the bands change within kT of the Fermi level. The rise with temperature and the value at 77 K are by Ziman's formula, which at 77 K lay 10 to 80% above the full Boltzmann equation in our tests.", "The wire is a square one along a, the best of three directions at right angles, whose walls scatter every electron diffusely. Wires in other directions may differ: in our two tests on cubic metals, they gave up to 7% more in NiAl, and about twice as much in ReO₃.", "The mean free path isn't scaled to the converged plasma energy, and its convergence with the mesh for the Fermi surface wasn't checked. With an eighth of the points on the mesh for the Fermi surface, the resistivity comes out within 1%, and the wire's differs by under 1%. The full mesh's density of states is within 3% of the converged one. The phonons' own mesh wasn't refined. At q = (0, 0, 0.5), q = (0.5, 0, 0.5) and q = (0.5, 0.5, 0.5) in the reciprocal axes of the cell that is given, where a distortion would double the primitive cell, the phonons are merely interpolated, so an instability there could be missed."]}, "run_times": {"this_property": ["PBEsol single point, 2 runs (10 atoms): 9 s (64 k-points) and 38 s (486 k-points) on 4 vCPUs (Intel Xeon).", "PBEsol relaxation (10 atoms, 196 k-points, 5 steps): 25 s on 4 vCPUs (Intel Xeon).", "PBEsol+SOC DFPT electron–phonon coupling with its ground state, Boltzmann resistivity and Eliashberg equations (10 atoms, 216 k-points, 8-point q-mesh, 4,096-point fine k- and q-mesh): 85 min on 60 vCPUs (AMD EPYC).", "Together these used 85 vCPU-hours."]}}